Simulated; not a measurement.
{"material": "amorphous W₅₁Ti₄₉", "nominal_atomic_percent": {"Ti": 49.0, "W": 51.0}, "how_its_cells_were_made": "The learned potential PET-MAD-S 1.6 cooled 6 melts of about 100 atoms (starting temperature 2600 K) at 20 to 180 K/ps, with its pressure corrected to DFT's, to 45% of their starting temperature, and then to 300 K in a few ps. VASP, in r²SCAN at one k-point, without spin, then relaxed each glass's atoms and volume at 0 K. So fast a quench leaves more disorder than a real glass has, and the composition may really crystallise or unmix.", "cell": "Number 3 of 3. One cell's values scatter about the glass's.", "atoms_in_the_cell": {"Ti": 49, "W": 51}, "structure": {"method": "A learned potential's quench, relaxed in r²SCAN by VASP.", "cubic_cell_side_angstrom": 11.841, "positions_angstrom": {"Ti": [[0.01, 1.82, 9.93], [0.37, 6.26, 10.33], [3.34, 9.57, 8.73], [7.47, 11.76, 11.66], [11.71, 1.55, 0.78], [8.88, 7.87, 4.12], [10.31, 10.06, 3.85], [10.17, 0.85, 7.67], [0.04, 0.27, 3.21], [9.39, 0.75, 4.95], [8.68, 2.06, 9.23], [10.44, 4.86, 5.01], [11.69, 11.1, 6.1], [1.55, 2.79, 2.78], [1.14, 9.51, 1.79], [1.31, 3.96, 6.13], [7.5, 4.68, 0.3], [4.46, 0.08, 4.65], [6.6, 2.56, 10.68], [6.78, 1.44, 4.07], [10.54, 4.19, 10.36], [9.86, 7.03, 9.23], [7.73, 8.41, 8.27], [4.11, 1.75, 6.96], [7.81, 7.0, 1.65], [9.25, 2.49, 0.28], [8.52, 3.27, 6.49], [10.09, 9.9, 8.6], [4.38, 7.68, 10.51], [1.17, 1.62, 7.51], [8.87, 0.64, 2.32], [0.07, 6.22, 7.21], [4.04, 4.62, 7.37], [8.42, 3.34, 3.34], [11.3, 8.93, 11.13], [8.59, 9.15, 11.19], [1.53, 8.79, 6.38], [6.73, 10.43, 4.47], [5.81, 11.65, 2.1], [6.84, 8.06, 5.81], [2.81, 0.54, 9.53], [2.64, 0.15, 2.07], [4.2, 9.03, 5.48], [11.75, 7.6, 4.17], [3.19, 5.25, 2.47], [1.57, 4.05, 9.1], [2.27, 2.56, 0.0], [10.1, 5.48, 2.34], [4.59, 0.98, 11.77]], "W": [[1.19, 11.3, 11.51], [5.34, 5.11, 9.94], [2.77, 5.52, 11.39], [6.65, 5.6, 7.35], [6.24, 3.03, 8.13], [3.7, 10.31, 11.73], [0.46, 8.42, 8.65], [5.6, 0.51, 9.15], [1.91, 10.33, 4.29], [10.89, 3.71, 7.79], [9.82, 6.34, 11.74], [9.07, 6.11, 6.78], [11.41, 2.22, 5.38], [2.05, 1.17, 4.88], [5.9, 4.49, 2.89], [10.13, 11.76, 10.55], [10.3, 8.37, 6.49], [0.82, 5.17, 3.69], [4.12, 9.82, 2.74], [2.59, 6.62, 8.67], [5.39, 6.21, 0.77], [4.93, 6.08, 5.15], [8.64, 10.4, 6.37], [5.99, 3.48, 5.53], [7.13, 0.83, 6.73], [7.08, 7.02, 10.52], [10.43, 10.79, 1.05], [5.63, 7.67, 3.19], [10.8, 2.87, 2.85], [1.93, 8.44, 10.94], [3.5, 3.57, 4.75], [0.63, 11.08, 8.86], [0.76, 6.84, 1.37], [5.69, 10.41, 7.2], [4.29, 2.23, 2.64], [2.75, 11.26, 6.79], [4.68, 3.72, 0.41], [6.03, 8.94, 0.64], [7.61, 5.6, 4.62], [4.93, 7.55, 7.81], [3.4, 7.76, 1.19], [5.95, 9.7, 9.91], [0.35, 4.31, 0.74], [2.57, 7.71, 3.67], [3.94, 2.88, 9.67], [8.18, 4.73, 9.36], [2.51, 6.35, 5.93], [6.8, 2.2, 1.4], [7.92, 11.22, 8.98], [10.28, 8.22, 1.76], [7.98, 9.82, 2.16]]}}, "density": {"method": "The volume that VASP's r²SCAN gave after the learned potential's quench.", "known_error": "Against 31 measured amorphous metals it was 3% high on average, and its root-mean-square error in a change was 9%.", "g_per_cm3": 11.7}, "resistivity": {"method": "Calculated by the Kubo–Greenwood formula, in r²SCAN without spin, by our plane-wave PAW DFT code, at 500 eV on a shifted 3×3×3 mesh. The formula's delta function is broadened to a half-width of 0.1 eV at 1/e of its height. The conductivity is averaged over the axes. The structure is VASP's relaxed one, with no thermal motion, so the temperature enters only by the Fermi function. Spin–orbit coupling, localisation beyond the cell, and a real sample's impurities, voids and surfaces are left out.", "known_error": "It narrowly missed our bar on 93 measured amorphous metals with under 40% of Mn, Fe and Co. It was about 10% low on average, and the root-mean-square error of the logarithm was 26% (32% among films), against 53% for one constant. By a split made afterwards, the 71 that are based on transition metals give 21% against 28%, with 83% of clearly different pairs in the right order, where our bar is 85%. All ten that measure over 300 µΩ cm came out at 0.4 to 0.7 of that. Only one of the 93 held nitrogen, and none was a boride or phosphide of an early transition metal.", "cautions": ["Some of these results are doubtful; see the notes after them."], "at_300_k_microohm_cm": 160.0, "at_other_broadenings_microohm_cm": {"0.05 eV": 171.0, "0.2 eV": 156.0, "0.4 eV": 149.0}, "notes_on_the_results": {"cautions": ["In this cell, Bragg reflections are stronger than in most of our glasses, and such partial order can lower the resistivity.", "In this cell, the program found no broadening at which the conductivity is level at 300 K.", "Among the checked alloys that were calculated at 100 to 200 µΩ cm, one constant did as well as this method (22%), so a small difference from another such alloy may not be real."]}}, "density_of_states": {"method": "Our sums over the same levels, in r²SCAN without spin, by our plane-wave PAW DFT code, each broadened by exp(−x²/s²) with s = 0.15 eV, and counting both spins.", "known_error": "It wasn't checked against measurements. A measured Sommerfeld coefficient is larger than the bare one, by the electrons' coupling to vibrations and spins.", "at_the_fermi_level_per_ev_and_atom": 0.91}, "run_times": ["r²SCAN ground state and Kubo–Greenwood sums in our DFT code (100 atoms): 293 s on 16 vCPUs (AMD EPYC)."]}